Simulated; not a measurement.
{"formula": "Tl2InGaI4", "space_group": "P2/m", "property": "Bader charges", "method": {"name": "r²SCAN+rVV10, with Bader's analysis of the density", "program": "our DFT code", "known_error": "In our tests on over 100 crystals, our DFT code's and VASP's mean charges of an element differed by 0.01 e in the median, and by about 0.3 e at most, in perchlorates, where our DFT code's match a calculation with all the electrons."}, "notes": ["A Bader charge is not an oxidation state: in a salt it's usually smaller, and in an alloy it also counts how the atoms share the space.", "Our own script averages the atoms' charges, and gives any maximum of the density on a bond between two like atoms of a non-metal or metalloid to those atoms.", "The values leave out spin–orbit coupling.", "The remaining notes are on the crystal's structure and ground state.", "Without spin–orbit coupling, the gap in r²SCAN+rVV10 of a halide of Tl or Pb is typically about 10% too narrow.", "With spin–orbit coupling a gap in r²SCAN+rVV10 is usually too narrow, so it needn't be nearer the real one than the gap without."], "values": {"mean_charges_e": {"Tl": 0.58, "In": 0.63, "Ga": 0.58, "I": -0.59}, "mean_basin_volumes_Å3": {"Tl": 33.6, "In": 31.1, "Ga": 25.8, "I": 48.6}}, "structure": {"cell": {"a": 8.372, "b": 4.814, "c": 8.371, "beta": 109.32}, "sites": [["Tl", "1a", 0, 0, 0], ["Tl", "1e", 0.5, 0.5, 0], ["In", "1f", 0, 0.5, 0.5], ["Ga", "1g", 0.5, 0, 0.5], ["I", "2m", 0.2547, 0, 0.7408], ["I", "2n", 0.2621, 0.5, 0.2643]], "relaxed_in": "r²SCAN+rVV10", "starting_structure": "a calculated one from the Alexandria database"}, "ground_state": {"method": "r²SCAN+rVV10", "program": "our DFT code", "energy_above_hull_meV_per_atom": 76, "magnetic_order": "none"}, "run_times": {"this_property": ["Our DFT code, r²SCAN+rVV10 single point with Bader charges (8 atoms, 120 k-points): 41 s on 4 vCPUs (Intel Xeon)."]}}